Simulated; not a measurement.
{"material": "amorphous Sn₀.₆Hf₀.₄O₁.₄₅N₀.₃₆ on GaN", "family": "amorphous insulators on GaN and silicon carbide", "design": {"channel": "GaN", "host": "Sn", "guest": "Hf", "share": 0.4, "nitrogen": 0.2}, "what": "one cell of amorphous Sn₀.₆Hf₀.₄O₁.₄₅N₀.₃₆", "formula": "Hf15Sn23N14O55", "method": "Quenched from the melt with the learned potential PET-MAD, which also gave the vibrations, and relaxed with its cell in r²SCAN (our DFT code). The gap with vibrations is from one snapshot, so its difference from the gap at rest is noisy. A gap is at Γ. It passes over one filled level for every 20 anions, and up to as many empty ones that are spread over fewer than ten atoms. The optical permittivity is from r²SCAN in VASP.", "check_against_measurements": {"summary": "Barriers for holes were compared with 18 photoemission values from three groups, mostly of simple oxides on GaN. A change of insulator within one group's values was 0.63 eV off, against 1.03 eV for predicting no change, but among the metal oxides alone it was hardly better than predicting no change. Barriers for electrons failed the same check (1.6 eV off, no better than no change), and oxynitrides, the interface's own dipole and the other properties are unchecked.", "properties": {"barrier for holes": {"bar": "missed, with an error in a change of 0.63 eV, where 0.5 was allowed and predicting no change gives 1.03", "least_change_taken_as_resolved": "0.65 eV"}}, "failed": {"barrier for electrons": "an error in a change of 1.63 eV, against a bar of 0.50 and 1.60 for predicting no change"}}, "caveats": ["By our own rule, a cell is partly crystallised if its cations' strongest Bragg peak is over half a perfect crystal's. Glassy ones have 0.15 to 0.4 of it, and some lie between.", "The hybrid's gaps of these glasses can miss those of real films by about 2 eV either way. Silica's is 9.9 eV against a measured 8.9 (Afanas'ev and Stesmans, 2000), and MgO's barriers on GaN are 2.3 eV for holes and 0.1 for electrons, against a measured 1.2 and 2.8 (Supardan and colleagues, 2019)."], "caution": "Some of these results are doubtful; see the notes after them.", "quench_ps": 15.0, "partly_crystallised": false, "density_g_cm3": 7.256, "optical_permittivity_zz": 10.952, "gap_ev": {"r2scan": 2.677, "hse06": 3.518, "dielectric_dependent_pbe0": 2.974, "dielectric_dependent_pbe0_with_vibrations": 2.79}, "cations": {"Hf": {"anions_around": 6.067, "median_bond_angstrom": 2.095}, "Sn": {"anions_around": 5.304, "median_bond_angstrom": 2.076}}, "largest_force_left_ev_angstrom": 0.056, "structure_from_learned_potential": {"lattice_angstrom": [[11.397, 0.0, 0.0], [0.0, 11.397, 0.0], [0.0, 0.0, 11.397]], "sites_fractional": [["Sn", 0.0074, 0.3993, 0.9096], ["Hf", 0.4976, 0.5328, 0.5815], ["Sn", 0.404, 0.3296, 0.1712], ["O", 0.0674, 0.229, 0.9196], ["Hf", 0.8054, 0.6127, 0.5658], ["O", 0.3045, 0.313, 0.5299], ["Hf", 0.6215, 0.7414, 0.8039], ["Sn", 0.7386, 0.1107, 0.493], ["O", 0.0247, 0.4049, 0.0843], ["N", 0.0018, 0.8855, 0.3024], ["O", 0.257, 0.8487, 0.2727], ["Sn", 0.2223, 0.3762, 0.6817], ["O", 0.7191, 0.8853, 0.8542], ["O", 0.2028, 0.0925, 0.3081], ["O", 0.4649, 0.8245, 0.4466], ["O", 0.4425, 0.9942, 0.26], ["O", 0.3678, 0.8969, 0.0511], ["N", 0.6036, 0.8717, 0.6465], ["Hf", 0.1881, 0.048, 0.6701], ["Sn", 0.8728, 0.5815, 0.2977], ["Hf", 0.3837, 0.9298, 0.8783], ["Hf", 0.9267, 0.1481, 0.8054], ["O", 0.2833, 0.1423, 0.0854], ["O", 0.1369, 0.9044, 0.0785], ["Sn", 0.1431, 0.601, 0.4941], ["N", 0.8083, 0.8356, 0.1081], ["O", 0.2515, 0.7686, 0.8835], ["Hf", 0.9443, 0.3808, 0.4871], ["Sn", 0.6605, 0.0204, 0.7417], ["O", 0.5903, 0.4427, 0.7198], ["O", 0.1328, 0.4553, 0.8113], ["Sn", 0.2895, 0.9978, 0.1787], ["N", 0.5431, 0.4379, 0.2176], ["N", 0.991, 0.4382, 0.3121], ["O", 0.7356, 0.1241, 0.8824], ["O", 0.8874, 0.0242, 0.4534], ["Sn", 0.789, 0.9668, 0.9944], ["O", 0.4593, 0.5679, 0.9842], ["Sn", 0.2257, 0.2629, 0.3716], ["Sn", 0.2457, 0.2009, 0.9269], ["O", 0.5144, 0.0333, 0.8404], ["O", 0.5444, 0.3853, 0.4868], ["O", 0.4817, 0.6748, 0.7025], ["N", 0.3619, 0.3401, 0.9852], ["Sn", 0.754, 0.4548, 0.8018], ["Sn", 0.3564, 0.7155, 0.3463], ["O", 0.9778, 0.756, 0.9327], ["O", 0.781, 0.7261, 0.3589], ["N", 0.6396, 0.3942, 0.9474], ["O", 0.3326, 0.0774, 0.5533], ["Sn", 0.4661, 0.4282, 0.8574], ["O", 0.064, 0.9159, 0.7356], ["O", 0.6856, 0.6568, 0.9555], ["O", 0.6301, 0.639, 0.5183], ["O", 0.0605, 0.238, 0.4322], ["O", 0.2146, 0.6382, 0.097], ["O", 0.9458, 0.0122, 0.9241], ["N", 0.355, 0.4934, 0.72], ["O", 0.1109, 0.4378, 0.5573], ["O", 0.6233, 0.1937, 0.3673], ["Hf", 0.66, 0.3684, 0.3357], ["O", 0.4788, 0.7827, 0.9015], ["O", 0.4458, 0.6926, 0.1988], ["Hf", 0.0391, 0.053, 0.3624], ["Sn", 0.9387, 0.934, 0.605], ["Sn", 0.828, 0.8799, 0.2778], ["N", 0.4368, 0.2454, 0.9042], ["O", 0.3601, 0.599, 0.4864], ["O", 0.3324, 0.8906, 0.7009], ["O", 0.8711, 0.3144, 0.8255], ["O", 0.7678, 0.572, 0.1545], ["O", 0.5257, 0.2051, 0.1367], ["Hf", 0.6139, 0.5245, 0.0768], ["Sn", 0.9363, 0.3015, 0.2065], ["Sn", 0.6518, 0.8133, 0.4772], ["Sn", 0.6047, 0.2082, 0.9777], ["O", 0.0977, 0.9817, 0.5274], ["N", 0.1812, 0.6417, 0.3275], ["O", 0.8374, 0.7926, 0.5766], ["O", 0.7407, 0.6262, 0.7333], ["N", 0.6855, 0.9564, 0.3655], ["N", 0.5726, 0.1054, 0.5851], ["O", 0.9586, 0.1344, 0.2225], ["O", 0.2535, 0.216, 0.7462], ["O", 0.1696, 0.6955, 0.6333], ["Sn", 0.0875, 0.8851, 0.9093], ["Hf", 0.854, 0.677, 0.0221], ["Hf", 0.3686, 0.7106, 0.0435], ["Sn", 0.3068, 0.6818, 0.7367], ["N", 0.8203, 0.0621, 0.6692], ["O", 0.221, 0.0221, 0.8637], ["O", 0.0465, 0.1518, 0.6846], ["O", 0.7677, 0.3262, 0.201], ["N", 0.2443, 0.3796, 0.2378], ["O", 0.8813, 0.5236, 0.9142], ["Hf", 0.5859, 0.0711, 0.2428], ["Hf", 0.104, 0.7837, 0.2047], ["O", 0.6764, 0.0624, 0.0881], ["O", 0.3992, 0.2276, 0.3381], ["Hf", 0.1362, 0.5105, 0.1955], ["O", 0.7759, 0.4864, 0.4158], ["Sn", 0.4608, 0.2248, 0.5048], ["Sn", 0.4496, 0.9478, 0.5785], ["O", 0.9629, 0.597, 0.4744], ["O", 0.8542, 0.456, 0.6368], ["O", 0.8165, 0.2656, 0.463], ["O", 0.9827, 0.6494, 0.1695]]}, "structure_after_r2scan": {"lattice_angstrom": [[11.356, 0.024, -0.158], [0.024, 11.478, 0.024], [-0.158, 0.024, 11.386]], "sites_fractional": [["Sn", 0.0084, 0.3975, 0.9077], ["Hf", 0.4971, 0.5319, 0.5799], ["Sn", 0.4046, 0.3259, 0.1731], ["O", 0.067, 0.2277, 0.9203], ["Hf", 0.8064, 0.6158, 0.5623], ["O", 0.304, 0.316, 0.53], ["Hf", 0.621, 0.7408, 0.803], ["Sn", 0.7408, 0.1142, 0.4982], ["O", 0.0247, 0.4039, 0.083], ["N", 0.9981, 0.8834, 0.3032], ["O", 0.2542, 0.8495, 0.2745], ["Sn", 0.2247, 0.3783, 0.6832], ["O", 0.718, 0.8846, 0.8559], ["O", 0.2015, 0.0914, 0.3081], ["O", 0.4595, 0.8229, 0.448], ["O", 0.4428, 0.9963, 0.2622], ["O", 0.3692, 0.8968, 0.0522], ["N", 0.6001, 0.8722, 0.6474], ["Hf", 0.1862, 0.0512, 0.6715], ["Sn", 0.8743, 0.5805, 0.2968], ["Hf", 0.3847, 0.93, 0.8795], ["Hf", 0.9248, 0.148, 0.8075], ["O", 0.2841, 0.1458, 0.0909], ["O", 0.1363, 0.9089, 0.0811], ["Sn", 0.1455, 0.601, 0.4921], ["N", 0.8078, 0.8325, 0.1061], ["O", 0.2485, 0.7712, 0.8857], ["Hf", 0.9447, 0.3845, 0.4878], ["Sn", 0.6588, 0.0195, 0.7418], ["O", 0.5902, 0.4414, 0.7201], ["O", 0.1357, 0.4516, 0.8143], ["Sn", 0.2879, 0.9965, 0.1783], ["N", 0.545, 0.4354, 0.2169], ["N", 0.9934, 0.4407, 0.3115], ["O", 0.7365, 0.1244, 0.8826], ["O", 0.8887, 0.0337, 0.4526], ["Sn", 0.7915, 0.9667, 0.9953], ["O", 0.4587, 0.5682, 0.985], ["Sn", 0.2251, 0.2612, 0.37], ["Sn", 0.2474, 0.2008, 0.9284], ["O", 0.5134, 0.0327, 0.8398], ["O", 0.547, 0.3851, 0.4863], ["O", 0.4845, 0.6739, 0.6987], ["N", 0.364, 0.3399, 0.9855], ["Sn", 0.7552, 0.4572, 0.7982], ["Sn", 0.3545, 0.7143, 0.3447], ["O", 0.9783, 0.7575, 0.9368], ["O", 0.78, 0.7192, 0.357], ["N", 0.6411, 0.3925, 0.9483], ["O", 0.3294, 0.0806, 0.5586], ["Sn", 0.4662, 0.4271, 0.8577], ["O", 0.0661, 0.9151, 0.7349], ["O", 0.6853, 0.653, 0.9519], ["O", 0.6279, 0.6361, 0.5148], ["O", 0.058, 0.2402, 0.4267], ["O", 0.2147, 0.6383, 0.0958], ["O", 0.9467, 0.0104, 0.9234], ["N", 0.3563, 0.4963, 0.7206], ["O", 0.1105, 0.44, 0.5586], ["O", 0.6312, 0.1905, 0.3652], ["Hf", 0.6629, 0.3649, 0.3386], ["O", 0.4773, 0.7813, 0.8991], ["O", 0.4442, 0.6932, 0.1994], ["Hf", 0.0374, 0.0515, 0.3587], ["Sn", 0.9396, 0.936, 0.6028], ["Sn", 0.8226, 0.8724, 0.2783], ["N", 0.4375, 0.2432, 0.9038], ["O", 0.3566, 0.5948, 0.4841], ["O", 0.3315, 0.8883, 0.7018], ["O", 0.869, 0.3145, 0.8233], ["O", 0.7688, 0.5724, 0.1514], ["O", 0.5287, 0.2041, 0.1396], ["Hf", 0.614, 0.521, 0.0768], ["Sn", 0.9411, 0.3021, 0.2075], ["Sn", 0.6474, 0.8134, 0.4804], ["Sn", 0.6071, 0.2082, 0.9804], ["O", 0.0986, 0.9845, 0.5268], ["N", 0.1786, 0.6426, 0.3251], ["O", 0.8339, 0.7963, 0.5732], ["O", 0.7408, 0.6286, 0.7297], ["N", 0.6863, 0.9511, 0.3667], ["N", 0.5737, 0.1053, 0.5829], ["O", 0.9555, 0.1341, 0.2178], ["O", 0.2508, 0.2173, 0.747], ["O", 0.1701, 0.6994, 0.6285], ["Sn", 0.0894, 0.8841, 0.9089], ["Hf", 0.8546, 0.675, 0.0201], ["Hf", 0.3681, 0.7101, 0.0415], ["Sn", 0.3081, 0.6874, 0.7363], ["N", 0.8186, 0.058, 0.6704], ["O", 0.2228, 0.0237, 0.8646], ["O", 0.041, 0.1499, 0.6857], ["O", 0.7711, 0.3268, 0.2059], ["N", 0.2449, 0.3792, 0.2369], ["O", 0.884, 0.5242, 0.9113], ["Hf", 0.5881, 0.0678, 0.2437], ["Hf", 0.1002, 0.7854, 0.2039], ["O", 0.6786, 0.0605, 0.0891], ["O", 0.4002, 0.2264, 0.3423], ["Hf", 0.1377, 0.5119, 0.1928], ["O", 0.779, 0.4852, 0.4146], ["Sn", 0.4597, 0.228, 0.5106], ["Sn", 0.4438, 0.9475, 0.5773], ["O", 0.9638, 0.599, 0.4734], ["O", 0.8582, 0.4621, 0.6368], ["O", 0.8142, 0.271, 0.4749], ["O", 0.9826, 0.649, 0.168]]}, "notes_on_the_results": {"known_limit": "Against 12 measured cases on GaN and SiC, ten of this method's conduction edges were within about 0.8 eV, as often high as low. MgO's was about 3 eV too low, and that of an oxide of Al and Ti 1.5 eV too high. So a change in the barrier for electrons between insulators was no better than predicting none. "}, "run_times": ["r²SCAN and HSE06 on the channel's crystal in our DFT code (4 atoms): 11 s on 16 vCPUs (Intel Xeon).", "melt, quench and vibrations of the glass with PET-MAD, 6 runs (107 atoms): 2,401 to 2,571 s each on 4 vCPUs (AMD EPYC).", "r²SCAN relaxation of the glass in our DFT code, 6 runs (107 atoms): 187 to 703 s each on 16 vCPUs (Intel Xeon).", "levels of the glass in our DFT code, once with HSE06 and twice with dielectric-dependent PBE0, 6 runs (107 atoms): 375 to 945 s each on 16 vCPUs (AMD EPYC, Intel Xeon).", "melt and quench of the insulator on the channel with PET-MAD, 10 runs (289 atoms): 753 to 5,205 s each on 16 vCPUs (AMD EPYC, Intel Xeon).", "r²SCAN relaxation of the stack in our DFT code, 10 runs (379 atoms): 431 to 2,331 s each on 16 vCPUs (AMD EPYC, Intel Xeon)."]}